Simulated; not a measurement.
{"formula": "InSe", "space_group": "R3m", "property": "a dopant's or impurity's charge states, levels and formation energy", "of": {"defect": "interstitial K"}, "series": ["Guests between the atoms in InSe (R3m)", "K between the atoms in different crystals"], "results": {"r²SCAN+rVV10": {"method": {"name": "r²SCAN+rVV10 supercell at one k-point, searched from several starting structures in PBEsol, corrected for its size, and set against HSE06's band edges", "program": "VASP 6.6.1 for the supercells and the alignment of the band edges, and our DFT code for the host's permittivities, gap in HSE06 and competing phases, with our own scripts for the search, the relaxations and the size correction", "known_error": "As it's run here, against 10 measured levels of interstitials (all in Si or Ge), this method was 0.08 eV off on average, or 7% of the gap (18% at worst), where guessing mid-gap is 27% off. Any that it didn't find in the gap (2) count as at its edge. That passed our mark. The tests of the method as it's run here weren't blind: the calculation, and our rules for which values count, were refined after results on those cases had been seen, though nothing was fitted to them. Formation energies were checked only for 8 interstitial 3d metals in Si, and were 0.43 eV (16%) from measured ones on average, and mostly too low.", "formation_energies": "They are VASP's, and aren't shifted to our DFT code's, since no repeat in that code gave one. Only one of the host's elements is set by our DFT code's formation energy of the host. VASP's PAW files here are lighter, and on 247 binary compounds such files' formation energies differed from our DFT code's by 2% on average, but by up to 0.6 eV an ion in oxides."}, "values": {"stable_charges": null, "transition_levels": null, "formation_energy_with_fermi_level_at_valence_band_top_eV": null, "formation_energy_with_fermi_level_in_mid_gap_eV": null}}, "HSE06": {"method": {"name": "HSE06 supercell at one k-point, with the atoms relaxed from where r²SCAN+rVV10 left them after a search in PBEsol, and corrected for its size", "program": "Our DFT code, after the semilocal runs in VASP 6.6.1, with our own scripts for the search, the relaxations and the size correction", "known_error": "As it's run here, against 9 measured levels of interstitials (all in Si or Ge), this method was 0.13 eV off on average, or 12% of the gap (28% at worst), where guessing mid-gap is 26% off. Any that it didn't find in the gap (2) count as at its edge. That missed our pass mark, since it lacked over a fifth of the levels. It gave no value for 1 more. The tests of the method as it's run here weren't blind: the calculation, and our rules for which values count, were refined after results on those cases had been seen, though nothing was fitted to them."}, "values": {"stable_charges": null, "transition_levels": null}}, "DD-RSH-CAM": {"method": {"name": "DD-RSH-CAM supercell at one k-point, with the atoms relaxed from where r²SCAN+rVV10 left them after a search in PBEsol, and corrected for its size", "program": "Our DFT code, after the semilocal runs in VASP 6.6.1, with our own scripts for the search, the relaxations and the size correction", "known_error": "As it's run here, against 9 measured levels of interstitials (all in Si or Ge), this method was 0.23 eV off on average, or 20% of the gap (54% at worst), and mostly too high, where guessing mid-gap is 26% off. Any that it didn't find in the gap (2) count as at its edge. That missed our pass mark, since it lacked over a fifth of the levels. It gave no value for 1 more. The tests of the method as it's run here weren't blind: the calculation, and our rules for which values count, were refined after results on those cases had been seen, though nothing was fitted to them."}, "values": {"stable_charges": null, "transition_levels": null}}}, "agreement": "No functional gave this defect settled charges or levels, so there are none to compare.", "explaining_quantities": {"about": "These are for the first supercell, and the charges that came out stable, except those whose energy is only an estimate. Each functional relaxes from the last one's structure, and stops once it's predicted to gain under 8 meV more (16 in r²SCAN, after its first step), so distances may be a few hundredths of an Å off its own minimum, or still the last one's. One k-point can split bonds that should be equal, by as much as 6% for a soft centre in a narrow gap, and so a splitting of that size doesn't show a real distortion. A guest's move off its site may be false too. Orbitals are Kohn–Sham ones at the supercell's one k-point, which misses the band edges, and count from that functional's own valence-band top with no correction for the cell's charge, so they aren't transition levels. The nearest atoms needn't all be bonded.", "host_band_edges_on_r²SCAN+rVV10's_structure_with_the_mean_potentials_aligned": {"r²SCAN+rVV10": {"valence_band_top_eV": 0.0, "conduction_band_bottom_eV": 0.79}, "HSE06": {"valence_band_top_eV": -0.2, "conduction_band_bottom_eV": 0.96}}, "r²SCAN+rVV10": {"moments_and_shares": "within VASP's atomic spheres", "by_charge": {"+1": {"is_settled": false, "nearest_atoms_Å": {"Se": [2.94, 2.95, 2.98, 3.0, 3.02, 3.06], "In": [3.34]}, "largest_move_of_a_host_atom_Å": 0.43, "the_cell's_moment_μB": 0, "highest_filled_orbital": {"eV": -0.14, "percent_on_the_guest": 0}, "lowest_empty_orbital": {"eV": 1.59, "percent_on_the_guest": 0}}}}, "HSE06": {"moments_and_shares": "Hirshfeld's and Voronoi's, in our DFT code", "by_charge": {"+1": {"is_settled": false, "nearest_atoms_Å": {"Se": [2.95, 2.95, 2.98, 3.0, 3.03, 3.06], "In": [3.34]}, "largest_move_of_a_host_atom_Å": 0.43, "the_cell's_moment_μB": 0, "highest_filled_orbital": {"eV": -0.16, "percent_on_the_guest": 0}, "lowest_empty_orbital": {"eV": 2.0, "percent_on_the_guest": 0}}}}, "DD-RSH-CAM": {"moments_and_shares": "Hirshfeld's and Voronoi's, in our DFT code", "by_charge": {"+1": {"is_settled": false, "nearest_atoms_Å": {"Se": [2.94, 2.94, 2.98, 2.99, 3.02, 3.05], "In": [3.34]}, "largest_move_of_a_host_atom_Å": 0.44, "the_cell's_moment_μB": 0, "highest_filled_orbital": {"eV": -0.19, "percent_on_the_guest": 0}, "lowest_empty_orbital": {"eV": 2.27, "percent_on_the_guest": 0}}}}}, "structure": {"host": {"relaxed_in": "r²SCAN+rVV10", "relaxed_by": "our DFT code", "cell": {"a": 4.019, "c": 25.252}, "sites": [["In", "3a", 0, 0, 0], ["In", "3a", 0, 0, 0.1103], ["Se", "3a", 0, 0, 0.2832], ["Se", "3a", 0, 0, 0.4938]], "starting_structure": "a calculated one from the Materials Project"}, "defect_in_r²SCAN+rVV10": {"supercell_vectors_Å": [[-8.038, 2.32, -8.417], [-2.01, -8.122, -8.417], [-10.048, 1.16, 8.417]], "the_16_nearest_atoms_from_the_guest_by_charge_Å": {"+1, not settled": [["Se", -2.07, 1.19, -1.72], ["Se", -0.03, -2.37, -1.76], ["Se", 2.07, 1.21, -1.77], ["Se", 1.96, -1.15, 1.95], ["Se", -0.06, 2.31, 1.95], ["Se", -2.02, -1.15, 1.98], ["In", -0.03, 0.01, 3.34], ["In", 2.05, -1.19, -2.94], ["In", -0.02, 2.39, -2.93], ["In", -2.11, -1.19, -2.92], ["Se", 3.91, -2.32, -1.44], ["Se", -3.96, -2.26, -1.38], ["Se", -0.07, 4.57, -1.44], ["Se", -0.01, -4.55, 1.64], ["Se", -3.98, 2.3, 1.64], ["Se", 4.02, 2.34, 1.55]]}}}, "notes": {"on all the methods": ["Charges from +1 to −1 were calculated, in a supercell of 48 atoms whose images lie 11.9 Å apart. There, at one mean-value k-point, away from Γ, VASP relaxed 16 defect structures with PBEsol, and then, with r²SCAN+rVV10, the best at each charge that the defect held. A relaxation stops, often at its first step in the second functional, once it is predicted to gain under 4 meV more in the first or 8 meV in the second (16 after its first step), and that gain is counted. One that runs out of steps may have up to 50 meV left. The size correction (after Kumagai and Oba) uses a static permittivity of 7.6 to 10.7 by axis.", "At a charge of −1 at least one starting structure didn't settle, or moved atoms too far out for this cell, and is left out.", "Only its likeliest places were calculated, so a lower one may have been missed.", "A guest that takes a host atom's site, and leaves that atom between the others, can count as this defect too, but the search often misses such forms. The values aren't compared with those of the two as separate defects, which may cost less.", "Only the nearest neighbours are listed, so longer bonds may be left out.", "Every value leaves out spin–orbit coupling, which in r²SCAN+rVV10 narrows the host's gap by 0.02 eV (3%).", "The host was relaxed with its symmetry kept. On a coarser k-mesh that both codes took, VASP's gap with the supercell's PAW files differs from our DFT code's in HSE06 by −0.017 eV (−1.5%), and in DD-RSH-CAM by −0.008 eV (−0.5%).", "DD-RSH-CAM's share of exact exchange comes from the electronic permittivity in r²SCAN, and wasn't made self-consistent. Fitted to the screening in the random-phase approximation on r²SCAN's bands, its inverse range is 1.18 Å⁻¹.", "The search can miss a lower structure. In the quickest 59 settled defects of a random sample, twelve further random starting structures at each charge that they held lowered the least energy at some Fermi level by over 0.1 eV in 8, in r²SCAN's first supercell, and by up to 1.3 eV (26% of that gap). This record's search had no such random structures.", "These energies are the first supercell's alone, at one k-point. ", "To scale any error here, 0.1 eV is 8.7% of this crystal's gap in HSE06. The tests and other runs of ours that the methods' notes cite mostly used earlier builds of the programs."], "on r²SCAN+rVV10": ["The band edges are HSE06's, by our DFT code, 1.2 eV apart, with the top placed by VASP. Aligned by the mean electrostatic potential, HSE06's valence-band top lies 0.20 eV below r²SCAN+rVV10's, and its conduction-band bottom 0.17 eV above r²SCAN+rVV10's, whose gap is 0.79 eV with the supercell's settings. Unless it is said below, a deep level stays put while those edges move, so its depth changes by that edge's shift.", "The defect's levels aren't settled, since at a charge of −1 a rearrangement reached the far half of the cell. Started from the same rearrangement, the perfect supercell gains nothing that matters in PBEsol, so the rearrangement is the defect's own, and reaches too far for this cell.", "The study goes on without counting those runs of the defect, so none of the numbers below is settled. As the Fermi level rises through the gap, the defect's charge goes from +1 to 0. (+1/0) is shallow: no deeper state of its electron was found, and a hydrogen-like model with a calculated band mass of 0.13 free-electron masses binds it by roughly 0.019 eV.", "At a charge of +1, it has 6 Se at 2.94 to 3.06 Å and 1 In at 3.34 Å.", "Formation energy, not settled: 0.79 eV with the Fermi level in mid-gap (0.21 eV at the valence-band top and 1.34 eV at the conduction-band bottom), under the conditions of growth that favour the defect most, with a chemical potential, counted from the element at 0 K, of −1.85 eV for K, in equilibrium with elemental In and solid K₂In₂Se₃ (structure by analogy).", "These further numbers aren't settled. Another state at a charge of −1 isn't counted, since a rearrangement reached the far half of the cell. If it is counted, then by r²SCAN+rVV10's own states, at +1 and −1, the uncounted state at a charge of −1 misses being stable by 0.66 eV.", "The chemical potentials rest on energies at 0 K in r²SCAN+rVV10, by our DFT code, of the elements, the host and any competing phases, each relaxed within its symmetry and searched for lower magnetic states in small cells. Those phases were picked from lists of known and predicted crystals by earlier calculations and learned potentials' estimates, so one may have been missed. Unmeasured cells that seem to be only the host with a little of the guest weren't counted.", "The potentials depend on a compound of which our lists have no measured structure. If it isn't really so stable, the defect would usually cost less."], "on HSE06": ["The defect's levels aren't settled, since at a charge of −1 a rearrangement reached the far half of the cell. Started from the same rearrangement, the perfect supercell gains nothing that matters in PBEsol, so the rearrangement is the defect's own, and reaches too far for this cell. The study goes on without counting those runs of the defect, so none of the numbers below is settled.", "Our DFT code then relaxed the perfect cell and four of the defect's structures in HSE06, on the same lattice but without dispersion forces. The perfect cell's atoms moved by up to 0.02 Å, which gained 0.04 eV, and the defect's structures were given the same moves beforehand. The valence-band top and the gap of 1.15 eV are HSE06's by our DFT code for the crystal's own cell, whose atoms were relaxed likewise, but on a k-mesh and with its symmetry kept. That narrowed the gap by 0.01 eV.", "At each structure's end our DFT code searched for a lower electronic state, with the net spin free. The atoms were held in that search, so it can miss a state that is lower only once they have moved. For the states that count it found none more than 0.03 eV lower.", "As the Fermi level rises through the gap, the defect's charge goes from +1 to 0. (+1/0) is shallow: no deeper state of its electron was found, and a hydrogen-like model with a calculated band mass of 0.13 free-electron masses binds it by roughly 0.019 eV.", "Counting from the valence-band top, the study from r²SCAN+rVV10's energies, in HSE06's gap of 1.16 eV on r²SCAN's structure, has (+1/0) shallow, about 0.019 eV from the conduction-band bottom by a hydrogen-like model.", "At a charge of +1, it has 6 Se at 2.95 to 3.06 Å and 1 In at 3.34 Å.", "The defect's own relaxation in HSE06 gained 0.01 eV at +1, 0.04 eV at 0 and 0.02 eV at −1.", "These further numbers aren't settled. Another state at a charge of −1 isn't counted, since a rearrangement reached the far half of the cell before the hybrid's own relaxation. If it is counted, then by HSE06's own states, at +1, 0 and −1, the uncounted state at a charge of −1 misses being stable by 0.83 eV."], "on DD-RSH-CAM": ["The defect's levels aren't settled, since at a charge of −1 a rearrangement reached the far half of the cell. Started from the same rearrangement, the perfect supercell gains nothing that matters in PBEsol, so the rearrangement is the defect's own, and reaches too far for this cell. The study goes on without counting those runs of the defect, so none of the numbers below is settled.", "Our DFT code then relaxed the perfect cell and four of the defect's structures in DD-RSH-CAM, on the same lattice but without dispersion forces. The perfect cell's atoms moved by up to 0.01 Å, which gained 0.04 eV, and the defect's structures were given the same moves beforehand. The valence-band top and the gap of 1.45 eV are DD-RSH-CAM's by our DFT code for the crystal's own cell, whose atoms were relaxed likewise, but on a k-mesh and with its symmetry kept. That narrowed the gap by 0.03 eV. DD-RSH-CAM's share of exact exchange falls from 100% at short range to 14% at long range, which is the inverse of the crystal's electronic permittivity, and is half way between at 0.4 Å.", "At each structure's end our DFT code searched for a lower electronic state, with the net spin free. The atoms were held in that search, so it can miss a state that is lower only once they have moved. For the states that count it found none more than 0.03 eV lower.", "As the Fermi level rises through the gap, the defect's charge goes from +1 to 0. (+1/0) is shallow: no deeper state of its electron was found, and a hydrogen-like model with a calculated band mass of 0.13 free-electron masses binds it by roughly 0.019 eV.", "Counting from the valence-band top, the study from r²SCAN+rVV10's energies, in HSE06's gap of 1.2 eV, has (+1/0) shallow, about 0.019 eV from the conduction-band bottom by a hydrogen-like model.", "At a charge of +1, it has 6 Se at 2.94 to 3.05 Å and 1 In at 3.34 Å.", "The defect's own relaxation in DD-RSH-CAM gained 0.01 eV at +1, 0.04 eV at 0 and 0.01 eV at −1.", "These further numbers aren't settled. Another state at a charge of −1 isn't counted, since a rearrangement reached the far half of the cell before the hybrid's own relaxation. If it is counted, then by DD-RSH-CAM's own states, at +1, 0 and −1, the uncounted state at a charge of −1 misses being stable by 0.48 eV."]}, "run_times": ["HSE06 single point, with a search for lower states, in our DFT code (48 atoms): 154 s on 8 vCPUs (AMD EPYC).", "HSE06 relaxation, with a search for lower states, in our DFT code, 5 runs (48 to 49 atoms): 122 to 1,113 s each on 8 vCPUs (AMD EPYC, Intel Xeon).", "HSE06 band edges of the host in our DFT code (4 atoms): 7 s on 16 vCPUs (AMD EPYC).", "HSE06 relaxation of the host's own cell in our DFT code (4 atoms): 19 s on 8 vCPUs (Intel Xeon).", "HSE06 band edges of the host in our DFT code (4 atoms): 14 s on 8 vCPUs (Intel Xeon).", "DD-RSH-CAM single point, with a search for lower states, in our DFT code (48 atoms): 212 s on 8 vCPUs (AMD EPYC).", "DD-RSH-CAM relaxation, with a search for lower states, in our DFT code, 5 runs (48 to 49 atoms): 170 to 1,868 s each on 8 vCPUs (AMD EPYC, Intel Xeon).", "DD-RSH-CAM band edges of the host in our DFT code (4 atoms): 10 s on 16 vCPUs (AMD EPYC).", "DD-RSH-CAM relaxation of the host's own cell in our DFT code (4 atoms): 23 s on 8 vCPUs (Intel Xeon).", "DD-RSH-CAM band edges of the host in our DFT code (4 atoms): 13 s on 8 vCPUs (AMD EPYC)."]}